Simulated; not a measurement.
{"formula": "Rb2Mn3S4", "space_group": "Ibam", "property": "effective masses", "method": {"name": "r²SCAN+rVV10 without spin–orbit coupling or phonons, as the bare bands' conductivity masses, averaged over each edge's carriers at 300 K", "program": "The DFT code and BoltzTraP2 26.3.1", "known_error": "We have no test on magnets or on bands as narrow as its electrons' and holes', whose masses depend strongly on the functional, and whose real carriers often hop as small polarons."}, "notes": ["A carrier's mass is the harmonic mean over directions.", "The distance to the next band is the least at one k-point, among the states within 0.1 eV of the edge.", "The moments are held in their order, which a real crystal may have lost at 300 K. Another order, even of nearly the same energy, can halve or double a heavy mass.", "Values are capped at 50 mₑ. A heavier mass is only rough, and the interpolation's noise can make it far too light.", "Coordinates of k are in the reciprocal axes of the conventional cell.", "The remaining notes are on the crystal's structure and ground state.", "Without a U, the gap in r²SCAN+rVV10 of a compound with moments on an open d shell can be several times too narrow.", "r²SCAN+rVV10 can choose the wrong magnetic order, or give one to a crystal that really has none."], "caution": "The crystal's structure or ground state is in some doubt; see the notes after the results.", "structure": {"cell": {"a": 5.724, "b": 11.17, "c": 13.526}, "sites": [["Rb", "8j", 0.2331, 0.3797, 0], ["Mn", "4a", 0, 0, 0.25], ["Mn", "8g", 0, 0.2626, 0.25], ["S", "16k", 0.2268, 0.1325, 0.1485]], "relaxed_in": "r²SCAN+rVV10", "starting_structure": "a calculated one from the Materials Project"}, "values": {"electron_mass_mₑ": 5.2, "electron_masses_by_direction_mₑ": {"along a": 2.4, "along b": 8.6, "along c": 18}, "electron_density_of_states_mass_mₑ": 6.6, "effective_density_of_conduction_states_at_300_K_per_cm3": 4.2e+20, "conduction_bottom_at": "zone-boundary point k = (0, 0, 1)", "distance_to_the_next_conduction_band_of_its_spin_eV": 0.01, "hole_mass_mₑ": 3.9, "hole_masses_by_direction_mₑ": {"along a": 1.6, "along b": 7.6, "along c": "over 50"}, "hole_density_of_states_mass_mₑ": 6.1, "effective_density_of_valence_states_at_300_K_per_cm3": 3.8e+20, "valence_top_at": "zone-boundary point k = (0.5, 0, 0.5)", "distance_to_the_next_valence_band_of_its_spin_eV": 0.18}, "ground_state": {"method": "r²SCAN+rVV10", "program": "dft", "energy_above_hull_meV_per_atom": 0, "magnetic_order": "antiferromagnetic"}, "notes_on_the_results": {"notes": ["Holes, whose edge lies at the zone-boundary point k = (0.5, 0, 0.5): 1.59 mₑ along a, 7.62 along b and over 610 along c, with a harmonic mean of 3.94. Their density-of-states mass, with all bands and valleys, is 6.08 mₑ. At the edge's own wavevector, the next band of its spin lies 0.49 eV lower. Among the states within 0.1 eV of the edge, that vertical distance falls to about 0.18 eV.", "The remaining notes are on the crystal's structure and ground state.", "Only estimates put some other structures of this formula higher, so one may still be lower. They rest partly on a stored DFT result in the DFT code's r²SCAN, shifted by a fit to the scale of the DFT code's r²SCAN+rVV10, and partly on a structure that a learned potential relaxed, and DFT didn't."]}, "run_times": {"this_property": ["r²SCAN+rVV10 single point with band energies, 6 runs (18 atoms, 135 k-points, spin-polarised): from 24 s (bands at 1 k-point) to 2.6 min (bands at 320 k-points) on 16 vCPUs (AMD EPYC), summing to 9.8 min.", "BoltzTraP2, band interpolation and Boltzmann transport (18 atoms, 16 bands, 370 irreducible k-points): 5 s on 4 vCPUs (AMD EPYC).", "Together these used 2.6 vCPU-hours."]}}